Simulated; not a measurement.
{"formula": "Rb2Tl2Se3", "space_group": "C2/m", "property": "Bader charges", "method": {"name": "r²SCAN+rVV10, with Bader's analysis of the density", "program": "our DFT code", "known_error": "In our tests on over 100 crystals, our DFT code's and VASP's mean charges of an element differed by 0.01 e in the median, and by about 0.3 e at most, in perchlorates, where our DFT code's match a calculation with all the electrons."}, "notes": ["Sites are numbered by element in the order of the structure's list, and are given only where an element's atoms differ by 0.05 e or more.", "A Bader charge is not an oxidation state: in a salt it's usually smaller, and in an alloy it also counts how the atoms share the space.", "Our own script averages the atoms' charges, and gives any maximum of the density on a bond between two like atoms of a non-metal or metalloid to those atoms.", "The values leave out spin–orbit coupling."], "caution": "The crystal's structure or ground state is in some doubt; see the notes after the results.", "structure": {"cell": {"a": 16.483, "b": 4.578, "c": 7.827, "beta": 115.8}, "sites": [["Rb", "4i", 0.3962, 0, 0.1591], ["Tl", "4i", 0.1698, 0, 0.2998], ["Se", "2a", 0, 0, 0], ["Se", "4i", 0.2161, 0, 0.6935]], "relaxed_in": "r²SCAN+rVV10", "starting_structure": "a calculated one from the Alexandria database"}, "values": {"mean_charges_e": {"Rb": 0.81, "Tl": 0.54, "Se": -0.9}, "charges_of_unlike_sites_e": {"Se1": -0.84, "Se2": -0.93}, "mean_basin_volumes_Å3": {"Rb": 29.5, "Tl": 31.6, "Se": 41.2}}, "ground_state": {"method": "r²SCAN+rVV10", "program": "our DFT code", "energy_above_hull_meV_per_atom": 74, "magnetic_order": "none"}, "notes_on_the_results": {"notes": ["The basins leave out 8% of the cell, where the density is under 0.001 electrons per bohr³.", "The remaining notes are on the crystal's structure and ground state.", "In r²SCAN+rVV10, a gap as narrow as this crystal's is often half the real one, or less."]}, "run_times": {"this_property": ["Our DFT code, r²SCAN+rVV10 single point with Bader charges (7 atoms, 144 k-points): 18 s on 4 vCPUs (AMD EPYC)."]}}